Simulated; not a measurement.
{"series": "Y on Si's site in 3C-SiC, at each charge, as a scatterer of heat", "what_changes": "the charge", "about": "These values are gathered from the members' own records, and the series may have further members that aren't given here. A pair of members is compared in the methods that have both. The methods disagree on it if two put it in opposite orders, each by more than any stated margin, and it's otherwise too close to tell if one is within that margin. Signs are counted likewise. A percentage is null where the mean size is within the margin. Agreement between methods doesn't show that they're right.", "quantities": [{"quantity": "the thermal resistivity that 1e20 defects per cm³ add at 300 K, in m K/kW", "methods_and_checks": ["Each value is from VASP's force constants in that method, our T-matrix for one defect, and phono3py's Boltzmann equation, with our own sum over the three lowest branches. HSE06 and PBEsol take part of their force constants from r²SCAN, so the three aren't independent. Scattering by free carriers is left out, and for dopants that give them the measured added resistivity is typically four times r²SCAN's. For other impurities r²SCAN's is typically off by a factor of 1.6, either way. Both missed our pass mark of 1.5. Defects nearly always lower the conductivity, so the tally of signs says little here."], "members": [{"member": "a charge of +1", "r²SCAN": 4.69}, {"member": "a charge of 0", "r²SCAN": 4.02, "HSE06": 3.98}, {"member": "a charge of −1", "r²SCAN": 3.53, "HSE06": 3.53, "PBEsol": 3.79}], "agreement": {"all methods": {"on_each_member's_sign": {"agree": 2, "disagree": 0}, "on_each_pair's_order": {"agree": 1, "disagree": 0}}, "HSE06 against r²SCAN": {"on_each_member's_sign": {"agree": 2, "disagree": 0}, "on_each_pair's_order": {"agree": 1, "disagree": 0}, "mean_difference": -0.02, "mean_absolute_difference_as_percent_of_the_mean_size": 0.5, "mean_absolute_difference_in_changes_between_members_as_percent_of_their_mean_size": 8.2}}}, {"quantity": "the fall in the conductivity, as a mean over directions, at 300 K with 1e20 defects per cm³, in per cent", "methods_and_checks": ["Each value is from VASP's force constants in that method, our T-matrix for one defect, and phono3py's Boltzmann equation, with our own sum over the three lowest branches. HSE06 and PBEsol take part of their force constants from r²SCAN, so the three aren't independent. Scattering by free carriers is left out, and for dopants that give them the measured added resistivity is typically four times r²SCAN's. For other impurities r²SCAN's is typically off by a factor of 1.6, either way. Both missed our pass mark of 1.5. Defects nearly always lower the conductivity, so the tally of signs says little here."], "members": [{"member": "a charge of +1", "r²SCAN": 69.1}, {"member": "a charge of 0", "r²SCAN": 65.7, "HSE06": 67.3}, {"member": "a charge of −1", "r²SCAN": 62.7, "HSE06": 64.6, "PBEsol": 63.7}], "agreement": {"margin": 1.0, "all methods": {"on_each_member's_sign": {"agree": 2, "disagree": 0}, "on_each_pair's_order": {"agree": 1, "disagree": 0}}, "HSE06 against r²SCAN": {"on_each_member's_sign": {"agree": 2, "disagree": 0}, "on_each_pair's_order": {"agree": 1, "disagree": 0}, "mean_difference": 1.75, "mean_absolute_difference_as_percent_of_the_mean_size": 2.7, "mean_absolute_difference_in_changes_between_members_as_percent_of_their_mean_size": 10.0}}}, {"quantity": "the guest's mean stiffness against being moved alone, as a change in per cent from that of the atom that it replaces", "methods_and_checks": ["Each value is from VASP's force constants in that method, our T-matrix for one defect, and phono3py's Boltzmann equation, with our own sum over the three lowest branches. HSE06 and PBEsol take part of their force constants from r²SCAN, so the three aren't independent. Scattering by free carriers is left out, and for dopants that give them the measured added resistivity is typically four times r²SCAN's. For other impurities r²SCAN's is typically off by a factor of 1.6, either way. Both missed our pass mark of 1.5."], "members": [{"member": "a charge of +1", "r²SCAN": -35.0}, {"member": "a charge of 0", "r²SCAN": -26.0, "HSE06": -27.0}, {"member": "a charge of −1", "r²SCAN": -16.0, "HSE06": -17.0, "PBEsol": -15.0}], "agreement": {"margin": 2.0, "all methods": {"on_each_member's_sign": {"agree": 2, "disagree": 0}, "on_each_pair's_order": {"agree": 1, "disagree": 0}}, "HSE06 against r²SCAN": {"on_each_member's_sign": {"agree": 2, "disagree": 0}, "on_each_pair's_order": {"agree": 1, "disagree": 0}, "mean_difference": -1.0, "mean_absolute_difference_as_percent_of_the_mean_size": 4.8, "mean_absolute_difference_in_changes_between_members_as_percent_of_their_mean_size": 0.0}}}]}